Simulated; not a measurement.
{"material": "amorphous Ti₀.₆Ba₀.₄O₁.₆ on GaN", "family": "amorphous insulators on GaN and silicon carbide", "design": {"channel": "GaN", "host": "Ti", "guest": "Ba", "share": 0.4, "nitrogen": 0}, "what": "one cell of amorphous Ti₀.₆Ba₀.₄O₁.₆", "formula": "Ba15Ti23O61", "method": "Quenched from the melt with the learned potential PET-MAD, which also gave the vibrations, and relaxed with its cell in r²SCAN (our DFT code). The gap with vibrations is from one snapshot, so its difference from the gap at rest is noisy. A gap is at Γ. It passes over one filled level for every 20 anions, and up to as many empty ones that are spread over fewer than ten atoms. The optical permittivity is from r²SCAN in VASP.", "check_against_measurements": {"summary": "Barriers for holes were compared with 18 photoemission values from three groups, mostly of simple oxides on GaN. A change of insulator within one group's values was 0.63 eV off, against 1.03 eV for predicting no change, but among the metal oxides alone it was hardly better than predicting no change. Barriers for electrons failed the same check (1.6 eV off, no better than no change), and oxynitrides, the interface's own dipole and the other properties are unchecked.", "properties": {"barrier for holes": {"bar": "missed, with an error in a change of 0.63 eV, where 0.5 was allowed and predicting no change gives 1.03", "least_change_taken_as_resolved": "0.65 eV"}}, "failed": {"barrier for electrons": "an error in a change of 1.63 eV, against a bar of 0.50 and 1.60 for predicting no change"}}, "known_limit": "Against 12 measured cases on GaN and SiC, ten of this method's conduction edges were within about 0.8 eV, as often high as low. MgO's was about 3 eV too low, and that of an oxide of Al and Ti 1.5 eV too high. So a change in the barrier for electrons between insulators was no better than predicting none.", "caveats": ["By our own rule, a cell is partly crystallised if its cations' strongest Bragg peak is over half a perfect crystal's. Glassy ones have 0.15 to 0.4 of it, and some lie between.", "The hybrid's gaps of these glasses can miss those of real films by about 2 eV either way. Silica's is 9.9 eV against a measured 8.9 (Afanas'ev and Stesmans, 2000), and MgO's barriers on GaN are 2.3 eV for holes and 0.1 for electrons, against a measured 1.2 and 2.8 (Supardan and colleagues, 2019)."], "quench_ps": 14.1, "partly_crystallised": false, "density_g_cm3": 4.259, "optical_permittivity_zz": 3.701, "gap_ev": {"r2scan": 3.927, "hse06": 5.169, "dielectric_dependent_pbe0": 6.142, "dielectric_dependent_pbe0_with_vibrations": 5.747}, "cations": {"Ba": {"anions_around": 6.733, "median_bond_angstrom": 2.753}, "Ti": {"anions_around": 4.957, "median_bond_angstrom": 1.902}}, "largest_force_left_ev_angstrom": 0.039, "structure_from_learned_potential": {"lattice_angstrom": [[11.715, 0.0, 0.0], [0.0, 11.715, 0.0], [0.0, 0.0, 11.715]], "sites_fractional": [["O", 0.3998, 0.4676, 0.1199], ["Ti", 0.6465, 0.2609, 0.9242], ["O", 0.8025, 0.2708, 0.9197], ["O", 0.7251, 0.6234, 0.7578], ["Ti", 0.687, 0.6156, 0.4317], ["Ti", 0.0316, 0.8258, 0.9997], ["O", 0.2012, 0.8006, 0.2669], ["Ti", 0.1087, 0.8087, 0.7468], ["O", 0.4992, 0.6133, 0.9368], ["O", 0.3475, 0.5911, 0.7195], ["Ba", 0.7086, 0.7064, 0.9775], ["O", 0.8877, 0.0436, 0.7513], ["O", 0.7314, 0.8625, 0.7443], ["O", 0.3597, 0.1941, 0.2503], ["O", 0.9707, 0.4653, 0.981], ["Ba", 0.3921, 0.3425, 0.4361], ["Ba", 0.3668, 0.7719, 0.8834], ["Ti", 0.4977, 0.2116, 0.1608], ["O", 0.3921, 0.3899, 0.9213], ["Ti", 0.2228, 0.9167, 0.1412], ["O", 0.8722, 0.8674, 0.9421], ["O", 0.9322, 0.3854, 0.7323], ["Ti", 0.5716, 0.0079, 0.0461], ["Ba", 0.7331, 0.1965, 0.3615], ["O", 0.0349, 0.2346, 0.8862], ["O", 0.6775, 0.0973, 0.9849], ["O", 0.584, 0.3127, 0.0695], ["O", 0.1072, 0.2238, 0.2852], ["O", 0.06, 0.9104, 0.8506], ["Ti", 0.5214, 0.4766, 0.9968], ["Ti", 0.5785, 0.9366, 0.7586], ["O", 0.7649, 0.7354, 0.5406], ["Ba", 0.536, 0.4508, 0.7075], ["O", 0.6267, 0.5373, 0.1055], ["O", 0.1983, 0.0674, 0.0726], ["O", 0.2979, 0.552, 0.4066], ["O", 0.1024, 0.6804, 0.8355], ["O", 0.4536, 0.1181, 0.0324], ["O", 0.6315, 0.0417, 0.6416], ["Ti", 0.5285, 0.1573, 0.6486], ["Ti", 0.015, 0.0902, 0.329], ["Ba", 0.9633, 0.7264, 0.2682], ["Ba", 0.9905, 0.3929, 0.205], ["O", 0.1371, 0.7364, 0.474], ["O", 0.6847, 0.9625, 0.3686], ["O", 0.9867, 0.6819, 0.0435], ["Ti", 0.243, 0.4826, 0.7228], ["O", 0.4306, 0.0167, 0.7461], ["Ti", 0.6348, 0.4337, 0.2255], ["Ti", 0.9357, 0.3467, 0.8772], ["O", 0.2029, 0.0889, 0.6907], ["O", 0.5257, 0.807, 0.6961], ["O", 0.6324, 0.8772, 0.1316], ["O", 0.315, 0.3604, 0.6739], ["O", 0.9067, 0.1184, 0.2307], ["O", 0.1833, 0.4672, 0.8767], ["O", 0.9459, 0.1405, 0.4556], ["Ti", 0.218, 0.1702, 0.1889], ["Ba", 0.4367, 0.0054, 0.3559], ["O", 0.1819, 0.5511, 0.0789], ["O", 0.5509, 0.3081, 0.2857], ["O", 0.2194, 0.298, 0.0849], ["Ba", 0.8273, 0.9473, 0.5292], ["O", 0.252, 0.851, 0.7009], ["O", 0.139, 0.5182, 0.6019], ["Ti", 0.1618, 0.8796, 0.3944], ["O", 0.631, 0.417, 0.8931], ["Ba", 0.9154, 0.5759, 0.6291], ["Ti", 0.668, 0.7197, 0.6602], ["O", 0.0481, 0.5382, 0.358], ["Ti", 0.6481, 0.8404, 0.2858], ["O", 0.4008, 0.1149, 0.5529], ["O", 0.5714, 0.271, 0.5592], ["O", 0.5559, 0.9106, 0.9131], ["Ti", 0.8856, 0.9019, 0.7896], ["O", 0.0203, 0.9055, 0.1243], ["Ba", 0.9051, 0.0864, 0.0118], ["O", 0.515, 0.7933, 0.3479], ["Ti", 0.3093, 0.0052, 0.6368], ["O", 0.5819, 0.6215, 0.5624], ["O", 0.9686, 0.8149, 0.6747], ["O", 0.0126, 0.9278, 0.3891], ["O", 0.371, 0.9063, 0.1423], ["O", 0.2777, 0.9281, 0.4913], ["Ti", 0.1558, 0.5799, 0.4554], ["Ba", 0.3843, 0.7214, 0.5425], ["Ti", 0.2813, 0.4275, 0.0256], ["Ba", 0.0223, 0.2, 0.6546], ["O", 0.1873, 0.021, 0.2872], ["Ba", 0.3877, 0.6625, 0.218], ["O", 0.7749, 0.3851, 0.2441], ["O", 0.7878, 0.5163, 0.4628], ["O", 0.1934, 0.8171, 0.018], ["O", 0.5841, 0.0951, 0.2014], ["O", 0.5575, 0.2206, 0.7971], ["Ba", 0.2905, 0.1764, 0.8837], ["O", 0.746, 0.7191, 0.3081], ["Ti", 0.0834, 0.5714, 0.9624], ["O", 0.5836, 0.5339, 0.3371]]}, "structure_after_r2scan": {"lattice_angstrom": [[11.646, 0.019, 0.243], [0.019, 11.857, 0.033], [0.243, 0.033, 11.685]], "sites_fractional": [["O", 0.3999, 0.4617, 0.1255], ["Ti", 0.6441, 0.2603, 0.9194], ["O", 0.8012, 0.2688, 0.9186], ["O", 0.7225, 0.6229, 0.7594], ["Ti", 0.6949, 0.6154, 0.431], ["Ti", 0.0321, 0.825, 0.0007], ["O", 0.206, 0.8078, 0.2629], ["Ti", 0.11, 0.8062, 0.7456], ["O", 0.4968, 0.6166, 0.9572], ["O", 0.3533, 0.5914, 0.7191], ["Ba", 0.7056, 0.7091, 0.9829], ["O", 0.8864, 0.0386, 0.7557], ["O", 0.7316, 0.8594, 0.7457], ["O", 0.3526, 0.1978, 0.2532], ["O", 0.9714, 0.4651, 0.9844], ["Ba", 0.3929, 0.3454, 0.4373], ["Ba", 0.3668, 0.7658, 0.8785], ["Ti", 0.4924, 0.2134, 0.1588], ["O", 0.3967, 0.3952, 0.9213], ["Ti", 0.2249, 0.9214, 0.1353], ["O", 0.8714, 0.8626, 0.9453], ["O", 0.9398, 0.3851, 0.7365], ["Ti", 0.5614, 0.0081, 0.0453], ["Ba", 0.7235, 0.1884, 0.3618], ["O", 0.0346, 0.2331, 0.8895], ["O", 0.6692, 0.0929, 0.9754], ["O", 0.5851, 0.3101, 0.0652], ["O", 0.0913, 0.2206, 0.2768], ["O", 0.0604, 0.9071, 0.8494], ["Ti", 0.5249, 0.4747, 0.9999], ["Ti", 0.5773, 0.9364, 0.76], ["O", 0.7706, 0.7337, 0.5405], ["Ba", 0.5396, 0.4472, 0.7032], ["O", 0.6341, 0.529, 0.1052], ["O", 0.1976, 0.0704, 0.0705], ["O", 0.3075, 0.5592, 0.4031], ["O", 0.1059, 0.6799, 0.8368], ["O", 0.4483, 0.1259, 0.0324], ["O", 0.6361, 0.0423, 0.6445], ["Ti", 0.5302, 0.1557, 0.6472], ["Ti", 0.0072, 0.0854, 0.3295], ["Ba", 0.9659, 0.7297, 0.2744], ["Ba", 0.9933, 0.4024, 0.2115], ["O", 0.1428, 0.7404, 0.4726], ["O", 0.6729, 0.9591, 0.3719], ["O", 0.9913, 0.6817, 0.0495], ["Ti", 0.2458, 0.4864, 0.7217], ["O", 0.4296, 0.0159, 0.7464], ["Ti", 0.6393, 0.4295, 0.2281], ["Ti", 0.9374, 0.3464, 0.8822], ["O", 0.2027, 0.0913, 0.6934], ["O", 0.5268, 0.8088, 0.6947], ["O", 0.6307, 0.8812, 0.1311], ["O", 0.319, 0.3654, 0.6709], ["O", 0.8953, 0.0981, 0.2365], ["O", 0.1863, 0.4679, 0.8772], ["O", 0.9367, 0.1372, 0.458], ["Ti", 0.2136, 0.17, 0.1881], ["Ba", 0.4308, 0.007, 0.3505], ["O", 0.1839, 0.5521, 0.0791], ["O", 0.5481, 0.3072, 0.2832], ["O", 0.2189, 0.2997, 0.0856], ["Ba", 0.821, 0.9457, 0.5308], ["O", 0.2548, 0.8513, 0.6992], ["O", 0.1447, 0.5266, 0.6033], ["Ti", 0.1628, 0.8836, 0.3937], ["O", 0.6307, 0.4153, 0.8877], ["Ba", 0.9174, 0.5738, 0.631], ["Ti", 0.669, 0.7187, 0.6614], ["O", 0.057, 0.5435, 0.3613], ["Ti", 0.6439, 0.8409, 0.2845], ["O", 0.4052, 0.1131, 0.5523], ["O", 0.5761, 0.2668, 0.5544], ["O", 0.5486, 0.9081, 0.914], ["Ti", 0.885, 0.8975, 0.7916], ["O", 0.0185, 0.9049, 0.1244], ["Ba", 0.8962, 0.0836, 0.0138], ["O", 0.506, 0.7929, 0.3414], ["Ti", 0.3096, 0.0061, 0.638], ["O", 0.5863, 0.6218, 0.5632], ["O", 0.9702, 0.811, 0.6759], ["O", 0.0109, 0.9257, 0.3925], ["O", 0.3755, 0.9161, 0.1305], ["O", 0.2727, 0.9345, 0.4916], ["Ti", 0.1636, 0.5862, 0.4551], ["Ba", 0.3897, 0.7253, 0.5394], ["Ti", 0.2841, 0.429, 0.0294], ["Ba", 0.0156, 0.1935, 0.6581], ["O", 0.1854, 0.0235, 0.2857], ["Ba", 0.3863, 0.665, 0.2076], ["O", 0.7777, 0.3742, 0.244], ["O", 0.8025, 0.5222, 0.4569], ["O", 0.1963, 0.8221, 0.0154], ["O", 0.5779, 0.0966, 0.1972], ["O", 0.554, 0.2219, 0.7933], ["Ba", 0.2896, 0.1839, 0.8815], ["O", 0.7442, 0.7214, 0.3058], ["Ti", 0.0848, 0.5708, 0.9637], ["O", 0.5947, 0.5272, 0.3438]]}, "run_times": ["r²SCAN and HSE06 on the channel's crystal in our DFT code (4 atoms): 11 s on 16 vCPUs (Intel Xeon).", "melt, quench and vibrations of the glass with PET-MAD, 6 runs (99 atoms): 2,505 to 2,643 s each on 4 vCPUs (AMD EPYC).", "r²SCAN relaxation of the glass in our DFT code, 6 runs (99 atoms): 275 to 1,051 s each on 16 vCPUs (Intel Xeon).", "levels of the glass in our DFT code, once with HSE06 and twice with dielectric-dependent PBE0, 6 runs (99 atoms): 404 to 877 s each on 16 vCPUs (Intel Xeon).", "melt and quench of the insulator on the channel with PET-MAD, 10 runs (281 atoms): 1,150 to 4,694 s each on 16 vCPUs (AMD EPYC).", "r²SCAN relaxation of the stack in our DFT code, 10 runs (371 atoms): 563 to 2,045 s each on 16 vCPUs (Intel Xeon)."]}